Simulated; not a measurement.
{"formula": "La2MnSi", "space_group": "Amm2", "property": "relaxed structure and formation energy", "method": {"name": "r²SCAN", "program": "dft", "known_error": "On magnetic metals in our tests, it missed measured formation enthalpies by 0.08 eV per atom and volumes by 2% on average. Its competing phases and elements may have used any of our builds. Put on one zero, their energies agreed within 0.13 meV per atom in nine of ten, but about one magnetic run in fifty ended in another state."}, "notes": ["A learned potential took the relaxation's first steps, and DFT finished it. No distortion of lower symmetry was looked for, except any that an order of spins or orbitals brings, so the crystal may be unstable against one.", "The hull is built from a list of measured and predicted phases of these elements, in the same method. Most of those were relaxed by a learned potential and then loosely by DFT, which in a few left the potential's cell as it was.", "In our tests the cohesive energies of 22 transition metals missed by 0.4 eV per atom on average, and a compound carries its elements' errors in proportion.", "The states at the Fermi level are averaged over about 0.1 eV.", "A label such as La1 counts that element's sites, in the structure's order.", "The formation energy is relative to double hcp La, antiferromagnetic δ-Mn (lower in r²SCAN than its usual form) and diamond Si.", "Our list of phases has no other structure of this formula, so none was compared.", "r²SCAN can give a metal moments that are too large, or that the real one lacks, and can choose the wrong order."], "structure": {"cell": {"a": 4.331, "b": 4.321, "c": 11.759}, "sites": [["La", "2a", 0, 0, 0], ["La", "2b", 0.5, 0, 0.2856], ["Mn", "2a", 0, 0, 0.7001], ["Si", "2b", 0.5, 0, 0.5788]], "relaxed_in": "r²SCAN", "before_relaxation": {"source": "a calculated one from the Alexandria database", "space_group": "Amm2", "cell": {"a": 4.291, "b": 4.3, "c": 11.285}, "sites": [["La", "2a", 0, 0, 0], ["La", "2b", 0.5, 0, 0.2845], ["Mn", "2a", 0, 0, 0.7006], ["Si", "2b", 0.5, 0, 0.5807]]}}, "values": {"formation_energy_eV_per_atom": -0.43, "energy_above_hull_meV_per_atom": 27, "cohesive_energy_eV_per_atom": 4.37, "band_gap_eV": 0.0, "states_at_fermi_level_per_eV_per_atom": 0.76, "unenhanced_sommerfeld_coefficient_mJ_per_K2_per_mol_of_atoms": 1.79, "density_g_per_cm3": 5.45, "volume_Å3_per_atom": 27.51, "magnetic_order": "ferromagnetic", "kind_of_order_is_decided_in_this_method": true, "net_moment_μB_per_formula_unit": 2.98, "dimensions_of_bonding": 3, "is_polar": true, "nearest_neighbours_Å": {"Mn–Si": 2.59, "La–Mn": 3.19}, "neighbours": {"La1": "3 Mn (2 at 3.19 and 1 at 3.53 Å), 4 Si at 3.20 Å and 6 La (4 at 3.96 and 2 at 4.00 Å)", "La2": "4 Mn at 3.22 Å, 3 Si (2 at 3.25 and 1 at 3.45 Å) and 6 La (4 at 3.96 and 2 at 4.00 Å)", "Mn": "2 Si at 2.59 Å (113° apart) and 7 La (2 at 3.19, 4 at 3.22 and 1 at 3.53 Å)", "Si": "2 Mn at 2.59 Å (113° apart) and 7 La (4 at 3.20, 2 at 3.25 and 1 at 3.45 Å)"}, "lowest_mixture_of_other_formulas": [{"formula": "La5Si3", "space_group": "I4/mcm", "share_of_atoms": 0.667, "formation_energy_eV_per_atom": -0.676, "structure_is_from": "the Materials Project"}, {"formula": "LaMn5", "space_group": "Amm2", "share_of_atoms": 0.3, "formation_energy_eV_per_atom": -0.022, "structure_is_by_analogy": true}, {"formula": "La", "share_of_atoms": 0.033}], "energy_above_that_mixture_meV_per_atom": 27}, "run_times": {"relaxation_and_ground_state": ["The learned potential PET-OMat, first guess at the structure, which DFT may not use (4 atoms): 9 s on 4 vCPUs (AMD EPYC).", "r²SCAN single point, 7 runs (spin-polarised): from 14 s (4 atoms, 120 k-points) to 44 s (8 atoms, 200 k-points, light settings) on 4 vCPUs (Intel Xeon), summing to 3.4 min.", "r²SCAN single point, 6 runs (spin-polarised): from 9 s (8 atoms, 200 k-points, light settings) to 2.3 min (16 atoms, 528 k-points) on 16 vCPUs, summing to 3.9 min.", "r²SCAN relaxation, 6 runs (spin-polarised): from 16 s (4 atoms, 420 k-points, 6 steps) to 69 s (4 atoms, 2,112 k-points, 4 steps) on 16 vCPUs, summing to 3.7 min.", "r²SCAN single point with band energies (4 atoms, 2,112 k-points, bands at 351 k-points, spin-polarised): 47 s on 16 vCPUs (Intel Xeon).", "Together these used 2.5 vCPU-hours."]}}